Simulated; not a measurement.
{"formula": "PbWO4", "space_group": "I4_1/a", "property": "the elastic constants, and the bulk, shear and Young's moduli", "method": {"name": "small strains, starting from the crystal as relaxed in vdW-DF2", "program": "VASP 6.6.1", "run_in": "vdW-DF2", "as_run": ["VASP strained the relaxed crystal, in vdW-DF2."], "in_general": "The cell is strained slightly along each independent direction, its atoms are relaxed, and the elastic constants are read from the stresses, in the ground state's own method and magnetic order. The moduli are Hill's means for a dense polycrystal at 0 K. They say how a perfect crystal gives at first, and nothing of when it yields or breaks. Our DFT code, VASP or ABINIT gives the forces and stresses, and our own scripts fit the constants to them. Outside our DFT code they also relax the atoms, and they correct VASP's stress for its cutoff."}, "notes": ["VASP strained the relaxed crystal, in vdW-DF2."], "values": {"bulk_modulus_in_GPa": 66, "shear_modulus_in_GPa": 25, "Young's_modulus_in_GPa": 66}, "structure": {"origin_choice": 2, "cell": {"a": 5.617, "c": 12.488}, "sites": [["Pb", "4a", 0, 0.25, 0.125], ["W", "4b", 0, 0.25, 0.625], ["O", "16f", 0.1367, 0.0166, 0.7057]], "relaxed_in": "vdW-DF2", "starting_structure": "a measured one from the Crystallography Open Database"}, "notes_on_the_results": {"notes": ["Elastic constants in GPa (atoms relaxed under strains of about 1%, x along a and y in the plane of a and b): C₁₁ = 99.4, C₁₂ = 58.3, C₁₃ = 48.0, C₃₃ = 86.9, C₄₄ = 24.7, C₆₆ = 35.2, C₁₆ = −9.3.", "A polycrystal, by Hill's mean: bulk modulus 65.6 GPa, shear modulus 24.6 GPa, Young's modulus 65.7 GPa, Poisson's ratio 0.33."]}, "run_times": {"this_calculation": ["The learned potential PET-OMat, finite-difference Hessian to precondition DFT's relaxation, 5 runs (12 atoms): 10 to 14 s each on 4 vCPUs (AMD EPYC), summing to 64 s.", "VASP, vdW-DF2 relaxation in a fixed cell for the elastic constants, 5 runs (12 atoms, 5×5×5 k-mesh): from 82 s (1 step) to 21 min (6 steps) on 16 vCPUs (AMD EPYC), summing to 52 min.", "Together these used 14 vCPU-hours."]}}